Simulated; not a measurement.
{"formula": "Ta2TeO8", "space_group": "C2/m", "property": "spin–orbit splittings at the band edges", "method": {"name": "r²SCAN with spin–orbit coupling", "program": "dft", "known_error": "In our tests on 11 semiconductors with no atom heavier than tellurium, r²SCAN's split-off energies were typically 5% under the measured ones (in Carrier and Wei, arXiv:cond-mat/0403409), while its gaps are usually too narrow, and its spin splittings have had only one test against measurement (Sakano et al., arXiv:1205.3005)."}, "notes": ["The bands, and so the gap, were made self-consistent with spin–orbit coupling, with no atom moved.", "The crystal has an inversion, which with time reversal keeps every level twofold, so no band's spins are split.", "Coordinates of k are in the reciprocal axes of the conventional cell.", "The remaining notes are on the crystal's structure and ground state.", "In a wide-gap oxide of Ti, V, Nb, Ta, Mo or W, the gap in r²SCAN is typically 0 to 15% below the measured edge of absorption, by our tests."], "values": {"r²SCAN_gap_without_the_coupling_eV": 3.31, "r²SCAN_gap_with_the_coupling_eV": 3.31, "valence_top_at": "zone-boundary point k = (0, 0, 0.5)", "conduction_bottom_at": "zone-boundary point k = (1, 0, 0)", "valence_spin_splitting_meV": 0, "valence_spin_splitting_coefficient_α_eV_Å": 0, "conduction_spin_splitting_meV": 0, "conduction_spin_splitting_coefficient_α_eV_Å": 0}, "structure": {"cell": {"a": 9.013, "b": 5.948, "c": 6.059, "beta": 98.52}, "sites": [["Ta", "4i", 0.3807, 0, 0.2969], ["Te", "2a", 0, 0, 0], ["O", "4i", 0.1634, 0, 0.2338], ["O", "4i", 0.3911, 0, 0.6044], ["O", "8j", 0.0985, 0.2249, 0.8501]], "relaxed_in": "r²SCAN", "starting_structure": "a calculated one from the Alexandria database"}, "ground_state": {"method": "r²SCAN", "program": "dft", "energy_above_hull_meV_per_atom": 89, "magnetic_order": "none"}, "notes_on_the_results": {"notes": ["Without the coupling, the valence edge at the zone-boundary point k = (0, 0, 0.5) has three levels within 206 meV. With it, the second pair of levels there lies 196 meV lower than the first, and the third 204 meV lower. The closest fit to one threefold level has a split-off energy of 9.0 meV. That doesn't count as a value, since unrelated levels can fit so small an energy by chance.", "Without the coupling, the conduction edge isn't a threefold level that lies clear of the other bands, so it gets no split-off energy."]}, "run_times": {"this_property": ["r²SCAN+SOC single point with band energies (11 atoms, 60 k-points, with a search for the band edges over many further k-points): 13 s on 16 vCPUs (AMD EPYC)."]}}